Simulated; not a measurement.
{"formula": "RhSb3", "space_group": "Im-3", "property": "relaxed structure and ground state", "method": {"name": "r²SCAN0", "program": "dft", "in_general": "The crystal is relaxed with density functional theory in a plane-wave PAW code, using r²SCAN0, a hybrid of r²SCAN with a quarter of exact exchange, with spin. DFT starts from a learned potential's guess (PET-MAD or PET-OMat) where that lies near the starting structure, and from the starting structure too where the guess goes far. A few collinear magnetic orders are tried wherever a moment survives, and the relaxation keeps the starting symmetry unless such an order lowers it. All this is at 0 K, for perfectly ordered crystals, without zero-point energy, spin–orbit coupling, a Hubbard U or long-range dispersion forces. Here r²SCAN relaxes each crystal first and searches its magnetic orders. r²SCAN0 then relaxes it again on a coarser k-mesh, and its energy is corrected to the usual mesh by the change that r²SCAN shows between the two. In HSE06, where we tested it, that leaves an error of about 2 meV per atom in an insulator, and up to 20 in a metal. Where both functionals give a crystal no moments and a gap of over 0.15 eV, and r²SCAN shows that the coarser mesh displaces its structure, that is corrected in the same way."}, "values": {"volume_Å3_per_atom": 24.49, "density_g_per_cm3": 7.94, "formation_energy_eV_per_atom": -0.638, "band_gap_eV": 0.91, "least_direct_gap_eV": 0.91, "magnetic_order": "none"}, "structure": {"cell": {"a": 9.22}, "sites": [["Rh", "8c", 0.25, 0.25, 0.25], ["Sb", "24g", 0, 0.1539, 0.3401]], "relaxed_in": "r²SCAN0", "starting_structure": "a measured one from the Crystallography Open Database", "before_relaxation": {"space_group": "Im-3", "cell": {"a": 9.232}, "sites": [["Rh", "8c", 0.25, 0.25, 0.25], ["Sb", "24g", 0, 0.1517, 0.342]]}}, "measured": ["Measured at an unlisted temperature: a = 9.232 Å (Acta Chemica Scandinavica A 28, 99, 1974; COD 9015265). The relaxed volume is 0.4% smaller. In the measured cell, the relaxed fractional coordinates put every atom within 0.03 Å of its measured place."], "notes_on_the_results": {"notes": ["Relaxed RhSb₃: space group Im-3, 16 atoms in the primitive cell, 24.49 Å³ per atom, 7.94 g/cm³", "Neighbours: Rh has 6 Sb at 2.61 Å [octahedron, angles 85 to 95°]. Sb has 2 Rh at 2.61 Å and 2 Sb at 2.84 and 2.95 Å.", "Formation energy: −0.638 eV per atom, from fcc Rh (space group Fm-3m) and rhombohedral Sb (space group R-3m).", "Magnetism: no moments. No lower state with moments came from a search in r²SCAN, or from a start with high spins in r²SCAN0.", "r²SCAN had relaxed the crystal to 25.23 Å³ per atom.", "Band gap (r²SCAN0): 0.91 eV, direct, at Γ. On this structure r²SCAN has no gap."]}, "run_times": {"this_calculation": ["r²SCAN single point, 6 runs (16 atoms): from 8 s (5×5×5 k-mesh, light settings) to 38 s (256 k-points) on 4 vCPUs, summing to 96 s.", "r²SCAN relaxation (16 atoms, 5×5×5 k-mesh, 5 steps): 9 s on 16 vCPUs (Intel Xeon).", "r²SCAN0 single point, 3 runs (16 atoms): from 28 s (3×3×3 k-mesh) to 63 s (3×3×3 k-mesh, spin-polarised) on 16 vCPUs, summing to 2.1 min.", "r²SCAN0 single point (16 atoms, 3×3×3 k-mesh, spin-polarised): 4.1 min on 16 vCPUs (Intel Xeon).", "r²SCAN0 relaxation (16 atoms, 3×3×3 k-mesh, 5 steps): 63 s on 16 vCPUs (AMD EPYC).", "r²SCAN single point with band energies, 2 runs (16 atoms, 5×5×5 k-mesh): 10 s (bands at 43 k-points) and 24 s (bands at 133 k-points) on 16 vCPUs.", "r²SCAN single point with band energies (16 atoms, 5×5×5 k-mesh, bands at 2 k-points): 15 s on 4 vCPUs (Intel Xeon).", "r²SCAN0 single point with band energies, 2 runs (16 atoms, 32 k-points): 57 s (bands at 2 k-points) and 2.3 min (bands at 1 k-point) on 16 vCPUs.", "Together these used 3.1 vCPU-hours."]}}